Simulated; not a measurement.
{"formula": "ZnV2O4", "space_group": "P1", "property": "Bader charges", "method": {"name": "r²SCAN+U (U = 1 eV on V), with Bader's analysis of the density", "program": "our DFT code", "known_error": "In our tests on over 100 crystals, our DFT code's and VASP's mean charges of an element differed by 0.01 e in the median, and by about 0.3 e at most, in perchlorates, where our DFT code's match a calculation with all the electrons."}, "notes": ["A Bader charge is not an oxidation state: in a salt it's usually smaller, and in an alloy it also counts how the atoms share the space.", "Our own script averages the atoms' charges, and gives any maximum of the density on a bond between two like atoms of a non-metal or metalloid to those atoms.", "The remaining notes are on the crystal's structure and ground state.", "In our tests on oxides, the gap in r²SCAN with a U missed measured ones by 0.5 eV on average, and was about as often too wide as too narrow.", "r²SCAN+U can choose the wrong magnetic order, or give one to a crystal that really has none.", "With a U, an order of the d orbitals can distort a crystal far more than it really does."], "caution": "The crystal's structure or ground state is in some doubt; see the notes after the results.", "values": {"mean_charges_e": {"Zn": 1.36, "V": 1.93, "O": -1.3}, "mean_basin_volumes_Å3": {"Zn": 9.0, "V": 8.5, "O": 12.3}}, "structure": {"cell": {"a": 5.949, "b": 5.959, "c": 19.765, "alpha": 98.15, "beta": 90.19, "gamma": 119.53}, "sites": [["Zn", "1a", 0, 0, 0], ["Zn", "1a", 0.0331, 0.5643, 0.0948], ["Zn", "1a", 0.1618, 0.3159, 0.4687], ["Zn", "1a", 0.2799, 0.0636, 0.844], ["Zn", "1a", 0.5354, 0.5657, 0.5938], ["Zn", "1a", 0.7518, 0.5004, 0.2508], ["Zn", "1a", 0.788, 0.0662, 0.3445], ["Zn", "1a", 0.908, 0.816, 0.7195], ["V", "1a", 0.0344, 0.5661, 0.5941], ["V", "1a", 0.0348, 0.0655, 0.5941], ["V", "1a", 0.074, 0.1304, 0.1884], ["V", "1a", 0.2469, 0.5005, 0.7511], ["V", "1a", 0.2873, 0.5668, 0.3439], ["V", "1a", 0.2888, 0.0634, 0.3437], ["V", "1a", 0.3212, 0.6302, 0.9398], ["V", "1a", 0.4144, 0.8159, 0.2206], ["V", "1a", 0.4984, 0.0005, 0.5019], ["V", "1a", 0.5376, 0.0681, 0.0944], ["V", "1a", 0.5393, 0.5637, 0.0948], ["V", "1a", 0.5718, 0.131, 0.6872], ["V", "1a", 0.6603, 0.3153, 0.9714], ["V", "1a", 0.7839, 0.0664, 0.8453], ["V", "1a", 0.7851, 0.567, 0.8447], ["V", "1a", 0.8239, 0.6303, 0.4358], ["O", "1a", 0.0766, 0.1761, 0.7842], ["O", "1a", 0.0804, 0.6896, 0.7864], ["O", "1a", 0.1115, 0.1941, 0.2859], ["O", "1a", 0.1225, 0.6996, 0.2842], ["O", "1a", 0.2075, 0.4359, 0.6529], ["O", "1a", 0.2124, 0.9366, 0.6536], ["O", "1a", 0.2453, 0.9382, 0.156], ["O", "1a", 0.2462, 0.4636, 0.1574], ["O", "1a", 0.3297, 0.6733, 0.5342], ["O", "1a", 0.333, 0.1926, 0.5363], ["O", "1a", 0.3553, 0.6918, 0.0374], ["O", "1a", 0.3678, 0.1975, 0.0353], ["O", "1a", 0.4618, 0.9362, 0.4037], ["O", "1a", 0.4659, 0.4363, 0.4021], ["O", "1a", 0.4915, 0.9628, 0.9081], ["O", "1a", 0.4928, 0.4382, 0.9067], ["O", "1a", 0.5735, 0.16, 0.2821], ["O", "1a", 0.5765, 0.6978, 0.2835], ["O", "1a", 0.6035, 0.6947, 0.7867], ["O", "1a", 0.6059, 0.1943, 0.7868], ["O", "1a", 0.7132, 0.4367, 0.1502], ["O", "1a", 0.7126, 0.9369, 0.1548], ["O", "1a", 0.736, 0.9388, 0.6528], ["O", "1a", 0.7391, 0.4578, 0.655], ["O", "1a", 0.8201, 0.6612, 0.0317], ["O", "1a", 0.8236, 0.1951, 0.0335], ["O", "1a", 0.8577, 0.1956, 0.5356], ["O", "1a", 0.8622, 0.6955, 0.5352], ["O", "1a", 0.9585, 0.4361, 0.906], ["O", "1a", 0.9587, 0.9357, 0.8995], ["O", "1a", 0.9882, 0.4382, 0.4019], ["O", "1a", 0.9929, 0.9578, 0.4041]], "relaxed_in": "r²SCAN+U (U = 1 eV on V)", "starting_structure": "a calculated one from the Materials Project"}, "ground_state": {"method": "r²SCAN+U", "program": "our DFT code", "energy_above_hull_meV_per_atom": 102, "magnetic_order": "ferrimagnetic"}, "notes_on_the_results": {"notes": ["The remaining notes are on the crystal's structure and ground state.", "The crystal's relaxation began in space group Cm with 56 atoms in the primitive cell, and didn't keep that symmetry.", "The crystal lies 102 meV per atom above another structure of this formula, one from the Materials Project in space group I4_1/a.", "Against the structure on which the magnetic orders were first compared, the lowest one's relaxation strains the crystal by up to 1.6% and shifts atoms by up to 0.09 Å."]}, "run_times": {"this_property": ["Our DFT code, r²SCAN+U single point with Bader charges (56 atoms, 84 k-points, spin-polarised): 14 min on 16 vCPUs (Intel Xeon)."]}}